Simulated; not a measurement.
{"formula": "Sc3CoIr2Sn3", "space_group": "P-62m", "property": "magnetic moments under pressure", "method": {"name": "r²SCAN, from cells of slightly less and more volume with the shape and atoms relaxed, at 0 K", "program": "dft", "known_error": "In our tests of r²SCAN on three strongly magnetic metals, the net moment's fall with pressure was within 12% of the measured one in two of them, but three times too small in YFe₂, and in 29 crystals whose d ln m/d ln V was 1 or more, another meta-GGA found no magnetic order in half, and typically differed by a factor of two in the rest."}, "notes": ["The values leave out spin–orbit coupling.", "The remaining notes are on the crystal's structure and ground state.", "r²SCAN can give a metal moments that are too large, or that the real one lacks, and can choose the wrong order."], "caution": "The crystal's structure or ground state is in some doubt; see the notes after the results.", "structure": {"cell": {"a": 7.546, "c": 3.295}, "sites": [["Sc", "3f", 0.3948, 0, 0], ["Co", "1a", 0, 0, 0], ["Ir", "2d", "1/3", "2/3", 0.5], ["Sn", "3g", 0.7307, 0, 0.5]], "relaxed_in": "r²SCAN", "starting_structure": "a guess, made by putting other elements into another crystal's structure, and relaxing or resizing it with learned potentials"}, "values": {"log_moment_slope_with_log_volume": 2.35, "hydrostatic_bulk_modulus_GPa": 134}, "ground_state": {"method": "r²SCAN", "program": "dft", "energy_above_hull_meV_per_atom": 0, "magnetic_order": "antiferromagnetic", "kind_of_order_is_decided_in_this_method": false}, "notes_on_the_results": {"notes": ["With 2% less and more volume (steps of 0.02 in ln V), and the shape and atoms relaxed, in the same magnetic order, the pressure changes by +2.81 and −2.55 GPa, which is a bulk modulus of 134 GPa. Each 1% of volume changes a by 0.24% and c by 0.53%.", "The integral of the spin density's size, which is 0.14 μB per atom, changes by −4.53% when squeezed and by +4.88% when stretched, so d ln m/d ln V is 2.35.", "The remaining notes are on the crystal's structure and ground state.", "The magnetic order is undecided, since the lowest states are too close to rank with confidence."]}, "run_times": {"this_property": ["r²SCAN relaxation in a fixed cell, 6 runs (18 atoms, 288 k-points, spin-polarised): from 66 s (1 step) to 1.8 min (4 steps) on 16 vCPUs (AMD EPYC), summing to 8.6 min."]}}